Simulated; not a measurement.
{"title": "Selective deposition: binding and first reactions of hexyne [3-hexyne] on amorphous Si₃N₄ with 4.3 NH₂ and 4.3 NH per nm²", "notation": "A star marks what is bound to the surface. ·H marks a molecule or ligand that has taken up a hydrogen.", "series": [{"series": "Selective deposition: hexyne [3-hexyne] on each surface", "what_changes": "the surface"}, {"series": "Selective deposition: each inhibitor on amorphous Si₃N₄ with 4.3 NH₂ and 4.3 NH per nm²", "what_changes": "the inhibitor"}], "method": {"slab": "The slab was cut from a glass that learned NEP potentials quenched from the melt, and that r²SCAN+rVV10 relaxed to zero stress. Its lower part is held, and the cut bonds there are capped with H. The learned PET-MAD-S 1.6 annealed both the glass and the slab's top, and r²SCAN+rVV10 then chose among several forms. For this record DFT relaxed all but the 39 held atoms of the slab's 105 (Si₃₁N₄₆H₂₈), in a periodic cell of 10.73 by 10.87 Å at 87° (1.16 nm²) that is 32.5 Å high.", "dft": "Plane-wave PAW DFT, with a cutoff of 510 eV (around which the plane waves fade out), the Γ point alone, Gaussian smearing of 0.01 eV and a dipole correction. Each gas is one molecule in a box, at the same cutoff. Structures were converged on r²SCAN+rVV10's own forces, to 0.03 eV/Å unless a doubt says otherwise, by our optimiser, in which a learned potential only chooses the next point. Each energy is then a single point with a search for lower electronic states, magnetic ones included. The values in HSE06-D3(BJ), optB88-vdW, rev-vdW-DF2 and ωB97M-V are such single points on r²SCAN+rVV10's structures, and not those methods' own minima or saddles.", "search_for_poses": "Poses of the whole molecule were proposed by the learned potential PET-MAD-S 1.6.0 and another learned potential, from 240 starts and by brief heating. DFT relaxed 7 of the lowest. The bound state is the lowest that stayed whole, of those and of the reactions' own starts, and a lower one may exist.", "search_for_reactions": "The sorts of reaction were chosen by rule, from the molecule's groups and the face's sites. Each was searched with the potential PET-MAD (PET-MAD-S 1.6, learned from r²SCAN without spin), with D3(BJ) added, from many docked starts at a few sites of each kind and from the lowest poses, by climbing from half-made bonds and by driving them. A second search with a learned potential proposed further paths. DFT followed the likeliest paths of the likeliest sorts, going by their tops and by how firmly their products are held. A product is its own path's, and a lower one may lie at another site. A saddle has a negative curvature in DFT, and was followed down on both sides. No barrier was searched for between the gas, the bound state and a path's own start. A lower path, or another reaction altogether, may exist.", "warnings": "The optimiser's points go through the program's interface for dynamics, which can warn of a trajectory's energy whenever the search jumps to an unrelated structure. A real change of electronic state at a given structure shows against its single point, and is then listed as a doubt.", "states": "All of these are r²SCAN+rVV10's, unless a key names another method. An atom's number is its place in the cell, and a bonded neighbour is any atom within about 1.3 times the sum of the covalent radii, which at a saddle can be a mere contact. Energies count from the surface before the step, with any arriving gas far away. An imaginary wavenumber is from DFT's curvature along a direction that the optimiser's model gave, so its size is a lower limit. A slab's gap and edges are those of the whole thin slab at its k-points, surface states and underside included, so they aren't the material's own. Where a molecule has no bound empty level, its LUMO is a state of its box. The dipole is the whole cell's, and is positive where its positive end is on top. Lists of vibrations hold the other atoms still, and so can give a smaller imaginary one. Positions are those of the molecule and the atoms that hold it, with the vacuum along +z."}, "known_errors": ["This method's transition states missed our check against measurements: r²SCAN+rVV10 put 18 of 19, mostly of small molecules on silicon and metals, lower against the gas than experiments do, and was off by 0.38 eV on average (76% of their mean size, or 3.7 decades in a rate at 250 °C), and rev-vdW-DF2 by 0.30 eV (59%). A second check judged r²SCAN+rVV10's mean errors by pass marks that we fixed beforehand. Its measurements are mostly of small molecules, and its desorptions mostly of weakly bound ones, near 200 K. The 55 free-energy barriers to desorption from metals were 22% off, mostly too high, which passes, but is no better than guessing one value for all (rev-vdW-DF2 was 30% off, mostly too low, and misses). Without Au and Ag r²SCAN+rVV10's error is 32%, which would miss. The 31 on bare oxides and graphite were 18% off, which passes (rev-vdW-DF2 was 29% off, and misses). The 20 prefactors of desorption were 1.5 decades off, mostly too high, which only just passes, but is no better than guessing one value for all. The 16 free-energy barriers to a first reaction on metals were 26% off, mostly too low, which misses (rev-vdW-DF2 was 26% off, mostly too low, and misses). The 14 free-energy barriers to a layer's decomposition on metals were 51% off, mostly too high, which misses, and is no better than guessing one value for all (rev-vdW-DF2 was 50% off, and misses). The worst was four times too high, in a perfect layer that left its fragments no free site, and 3 more layers gave no value. The 10 chances that a precursor reacts at a collision were 4.2 decades off, too high in 8, which misses, and is no better than guessing one value for all (rev-vdW-DF2 was 4.0 decades off, too high in 8, and misses). About half of those references are our estimates from the dose that saturates a face, whereas the calculation is for its best site. The 12 chances that H₂ or CH₄ reacts at a collision with a metal were 1.6 decades off, too high in 12, which passes (rev-vdW-DF2 was 1.0 decades off, too high in 10, and passes). The 43 full layers' densities were 27% off, which misses. On metals the outcome was right for 42 of 43 molecules that react on heating, and 18 of 27 that leave whole, which misses. Another 5 of its slowest cases hadn't ended. No rate was checked for a precursor of Mo, Ru or Hf, on a native oxide, or for any precursor on a layer.", "In r²SCAN+rVV10, 39 bound states moved by 0.02 eV on average (1% of the binding), and by 0.2 eV at most. The tops of 34 fastest reactions moved by 0.11 eV (11% of the barrier): four were lower by 0.1 to 0.5 eV, and three were higher, the worst by 0.8 and 1.2 eV. Once a slower reaction's top fell by 0.5 eV, which made it the fastest. Both searches share their potentials and their rules for sites, so they can miss the same path.", "Outside the rates, energies are electronic ones, extrapolated to no smearing, with no zero-point, thermal or entropy terms and no spin–orbit coupling. They hold for this slab and coverage, and the slab's size wasn't varied for this case.", "The face is one ideal slab, without steps, defects or impurities other than any that its description names, and it carries one such molecule in each cell.", "These are calculated steps on ideal slabs, and no forecast of whether or where a film grows, even where the methods agree. A rule that we built on such steps called 22 of 50 published cases of selective deposition rightly (44%), where always saying “no selectivity” gets 25.", "The Si₃N₄ slab isn't in its lowest form. The values here count from the slab as it was prepared, unless they say otherwise."], "doubts": ["This is one patch of 1.2 nm² of one glass, whose sites differ from each other and from other patches'. Its top has tetrahedra that share an edge, which may be unusually reactive."], "binding": {"value": {"quantity": "adsorption energy, which is negative where it binds. With its sign turned it's the barrier to desorption, if none lies in the way of adsorption", "eV": {"r²SCAN+rVV10": -0.74, "HSE06-D3(BJ)": -0.83, "optB88-vdW": -0.89, "rev-vdW-DF2": -0.69, "ωB97M-V": -0.82}, "agreement": "The slab's 5 methods with dispersion agree on the sign, and span 0.20 eV, or 27% of r²SCAN+rVV10's value."}, "relaxed_poses_above_the_lowest_in_r²SCAN+rVV10_eV": "0.00 (it reacted), 0.30 (it reacted), 0.57 (it reacted), 1.07, 1.08, 1.14, 1.16. These are the relaxations' own energies, before any search for a lower magnetic state.", "held_by": "no bond or hydrogen bond, going by distances", "shortest_distances_Å": {"its C to the face's H": 2.4}, "states": {"the surface alone": {"bonded_neighbours_Å": {"Si60": "N56 1.71, N67 1.71, N39 1.74, N70 1.78", "H87": "N68 1.01"}, "bader_charges_e": {"Si60": 3.2, "H87": 0.39}, "gap_eV": {"r²SCAN+rVV10": 3.77, "HSE06-D3(BJ)": 4.4}, "band_edges_from_the_vacuum_eV": {"r²SCAN+rVV10": {"highest_filled": -4.53, "lowest_empty": -0.76}, "HSE06-D3(BJ)": {"highest_filled": -5.15, "lowest_empty": -0.75}}, "dipole_e_Å": 0.48}, "the free molecule": {"bonded_neighbours_Å": {"C106": "H114 1.09, H112 1.09, H113 1.09, C107 1.53", "C108": "C109 1.21, C107 1.45", "H118": "C110 1.09"}, "bader_charges_e": {"C106": 0.06, "C108": -0.21, "H118": 0.01}, "homo_lumo_gap_eV": {"r²SCAN+rVV10": 5.93, "HSE06-D3(BJ)": 6.21}}, "the bound molecule": {"bonded_neighbours_Å": {"Si60": "N56 1.71, N67 1.72, N39 1.74, N70 1.79", "H87": "N68 1.01", "C106": "H112 1.09, H113 1.09, H114 1.09, C107 1.53", "C108": "C109 1.21, C107 1.45", "H118": "C110 1.10"}, "bader_charges_e": {"Si60": 3.2, "H87": 0.41, "C106": 0.06, "C108": -0.22, "H118": 0.03, "sum over the atoms from the gas": 0.0}, "gap_eV": {"r²SCAN+rVV10": 3.79, "HSE06-D3(BJ)": 4.39}, "dipole_e_Å": 0.53}}, "vibrations": {"method": "r²SCAN+rVV10, harmonic, with imaginary wavenumbers written as negative", "moving_atoms": "C6H10", "zero_point_energy_less_the_reactants_eV": 0.02, "wavenumbers_per_cm": [3107, 3106, 3100, 3099, 3025, 3023, 3021, 3020, 2994, 2984, 2307, 1496, 1496, 1490, 1483, 1474, 1470, 1395, 1390, 1334, 1327, 1283, 1276, 1157, 1108, 1088, 1084, 1070, 992, 927, 797, 785, 698, 553, 431, 393, 306, 249, 221, 188, 126, 113, 99, 79, 70, 44, 35, 28]}, "positions_Å": "N39 3.42 10.56 10.80; N56 5.33 12.13 12.24; Si60 4.38 10.71 12.25; N67 5.27 9.28 12.58; N68 7.97 11.25 12.90; N70 2.95 10.83 13.31; H87 7.82 10.71 13.74; C106 9.72 8.66 16.72; C107 9.34 10.04 16.16; C108 7.90 10.25 16.09; C109 6.71 10.43 16.04; C110 5.27 10.68 15.99; C111 4.42 9.43 16.23; H112 9.28 8.50 17.71; H113 10.80 8.58 16.81; H114 9.36 7.87 16.06; H115 9.78 10.15 15.17; H116 9.78 10.82 16.80; H117 5.02 11.44 16.74; H118 5.01 11.12 15.02; H119 4.65 8.65 15.49; H120 3.37 9.68 16.13; H121 4.61 9.01 17.22"}, "reactions": [{"sort": "addition of the face's N–H across its C≡C bond", "equation": "N–H* + hexyne → N–(hexyne·H)*", "reacting_bonds": {"where_the_path's_search_began": "at an NH₂ bonded to one Si, with the proton of a neighbour, an NH₂ bonded to one Si", "bonds_to_form": ["H93–C108", "C109–N103"], "bonds_to_break": ["N91–H93"], "pairs_that_the_search_drew_together": ["H105–N91"], "bonds_free_to_break_or_stay": ["N103–H105"]}, "outcome": "One saddle was found on the path. DFT relaxed another start to a lower form of the product than the path's end, and that gives the reaction energy. No way to it was joined.", "values": [{"quantity": "barrier, from the bound molecule to the highest saddle", "eV": {"r²SCAN+rVV10": 1.89, "HSE06-D3(BJ)": 1.98, "optB88-vdW": 1.88, "rev-vdW-DF2": 1.79, "ωB97M-V": 2.16}, "agreement": "The slab's 5 methods with dispersion span 0.37 eV, or 20% of r²SCAN+rVV10's value."}, {"quantity": "energy of the highest saddle, from the reactants apart", "eV": {"r²SCAN+rVV10": 1.15, "HSE06-D3(BJ)": 1.15, "optB88-vdW": 0.99, "rev-vdW-DF2": 1.1, "ωB97M-V": 1.34}, "agreement": "The slab's 5 methods with dispersion agree on the sign, and span 0.35 eV, or 30% of r²SCAN+rVV10's value."}, {"quantity": "reaction energy with all the products on the surface, from the reactants apart", "eV": {"r²SCAN+rVV10": -1.73, "HSE06-D3(BJ)": -1.84, "optB88-vdW": -1.76, "rev-vdW-DF2": -1.67, "ωB97M-V": -1.67}, "agreement": "The slab's 5 methods with dispersion agree on the sign, and span 0.17 eV, or 10% of r²SCAN+rVV10's value."}], "states": [{"state": "the path's start", "is": "a minimum", "energy_eV": -0.44, "lengths_Å": {"H93–C108": 4.06, "C109–N103": 3.88, "N91–H93": 1.02, "H105–N91": 2.84, "N103–H105": 1.01}, "bonded_neighbours_Å": {"N91": "H92 1.01, H93 1.02, Si61 1.74", "H93": "N91 1.02", "N103": "H104 1.01, H105 1.01, Si71 1.73", "H105": "N103 1.01", "C108": "C109 1.21, C107 1.45", "C109": "C108 1.21, C110 1.45"}, "bader_charges_e": {"N91": -1.55, "H93": 0.4, "N103": -1.53, "H105": 0.38, "C108": -0.2, "C109": -0.2, "sum over the atoms from the gas": 0.0}, "gap_eV": {"r²SCAN+rVV10": 3.74, "HSE06-D3(BJ)": 4.35}, "dipole_e_Å": 0.49}, {"state": "the saddle", "is": "a saddle", "energy_eV": 1.15, "lengths_Å": {"H93–C108": 1.93, "C109–N103": 1.87, "N91–H93": 1.05, "H105–N91": 2.34, "N103–H105": 1.02}, "angles_deg": {"N91–H93–C108": 163, "H105–N103–C109": 96}, "imaginary_wavenumber_per_cm": 268, "bonded_neighbours_Å": {"N91": "H92 1.01, H93 1.05, Si61 1.72", "H93": "N91 1.05", "N103": "H105 1.02, H104 1.02, Si71 1.80, C109 1.87", "H105": "N103 1.02", "C108": "C109 1.27, C107 1.49", "C109": "C108 1.27, C110 1.48, N103 1.87"}, "bader_charges_e": {"N91": -1.64, "H93": 0.45, "N103": -1.36, "H105": 0.42, "C108": -0.06, "C109": -0.28, "sum over the atoms from the gas": -0.2}, "gap_eV": {"r²SCAN+rVV10": 3.22, "HSE06-D3(BJ)": 3.79}, "dipole_e_Å": 0.31}, {"state": "the path's end", "is": "a minimum", "energy_eV": -1.55, "lengths_Å": {"H93–C108": 1.09, "C109–N103": 1.4, "N91–H93": 3.22, "H105–N91": 1.02, "N103–H105": 2.78}, "bonded_neighbours_Å": {"N91": "H92 1.01, H105 1.02, Si61 1.74", "H93": "C108 1.09", "N103": "H104 1.01, C109 1.40, Si71 1.72", "H105": "N91 1.02", "C108": "H93 1.09, C109 1.35, C107 1.49", "C109": "C108 1.35, C110 1.50, N103 1.40"}, "bader_charges_e": {"N91": -1.57, "H93": -0.03, "N103": -1.59, "H105": 0.41, "C108": -0.05, "C109": 0.38, "sum over the atoms from the gas": 0.41}, "gap_eV": {"r²SCAN+rVV10": 3.58, "HSE06-D3(BJ)": 4.13}, "dipole_e_Å": 0.31}, {"state": "the products together on the surface", "bonded_neighbours_Å": {"N91": "H92 1.01, H105 1.02, Si61 1.74", "H93": "C108 1.09", "N103": "H104 1.01, C109 1.40, Si71 1.73", "H105": "N91 1.02", "C108": "H93 1.09, C109 1.35, C107 1.49", "C109": "C108 1.35, C110 1.50, N103 1.40"}, "bader_charges_e": {"N91": -1.56, "H93": 0.0, "N103": -1.57, "H105": 0.41, "C108": -0.06, "C109": 0.39}, "gap_eV": {"r²SCAN+rVV10": 3.66, "HSE06-D3(BJ)": 4.15}, "dipole_e_Å": 0.43}], "vibrations_at_its_top": {"method": "r²SCAN+rVV10, harmonic, with imaginary wavenumbers written as negative", "moving_atoms": "C6H12N", "zero_point_energy_less_the_reactants_eV": 0.04, "wavenumbers_per_cm": [3533, 3447, 3093, 3086, 3075, 3069, 3017, 3006, 3002, 2995, 2976, 2925, 1833, 1551, 1504, 1492, 1490, 1479, 1460, 1446, 1405, 1382, 1331, 1327, 1285, 1276, 1122, 1100, 1090, 1082, 1065, 1021, 1004, 986, 923, 808, 776, 758, 638, 591, 563, 466, 392, 345, 305, 285, 265, 241, 192, 144, 109, 101, 84, 72, 61, 58, -246]}, "positions_Å": {"the saddle": "Si61 9.43 2.79 12.30; Si71 11.99 1.37 13.19; N91 9.00 3.14 13.92; H92 8.46 2.43 14.40; H93 9.70 3.50 14.62; N103 11.43 1.48 14.90; H104 11.67 0.60 15.35; H105 10.41 1.56 14.91; C106 9.78 5.99 16.37; C107 10.67 4.92 17.02; C108 10.81 3.69 16.18; C109 11.74 2.82 16.18; C110 13.00 2.39 16.82; C111 14.22 2.39 15.90; H112 10.18 6.27 15.39; H113 9.71 6.89 16.99; H114 8.78 5.60 16.20; H115 10.22 4.63 17.98; H116 11.64 5.37 17.28; H117 13.16 3.11 17.64; H118 12.89 1.41 17.29; H119 14.15 1.60 15.15; H120 15.13 2.22 16.49; H121 14.30 3.35 15.38", "the products together on the surface": "Si61 9.44 2.78 12.27; Si71 12.01 1.39 13.22; N91 9.05 3.25 13.90; H92 8.69 2.51 14.49; H93 13.92 2.66 14.85; N103 11.51 1.71 14.84; H104 10.59 1.36 15.08; H105 9.88 3.64 14.35; C106 15.03 4.10 16.99; C107 14.56 2.64 16.95; C108 13.58 2.40 15.85; C109 12.33 1.90 15.95; C110 11.71 1.43 17.24; C111 11.72 -0.10 17.34; H112 15.42 4.41 16.01; H113 15.82 4.25 17.73; H114 14.20 4.76 17.23; H115 14.16 2.35 17.92; H116 15.44 1.99 16.80; H117 12.21 1.86 18.10; H118 10.67 1.79 17.27; H119 11.21 -0.44 18.24; H120 12.75 -0.47 17.37; H121 11.24 -0.56 16.47"}}, {"sort": "a reaction in which the face's Si–N bond parts", "equation": "hexyne → C₆H₁₀*, with new covalent bonds", "reacting_bonds": {"where_the_path's_search_began": "as in a pose that reacted while it was relaxed", "bonds_to_form": ["C109–Si69", "C108–N72"], "bonds_to_break": ["Si69–N72"]}, "outcome": "One saddle was found on the path. The product has a lower form, which a learned potential found and DFT relaxed, and the way to it wasn't calculated. The reaction energy is that form's.", "doubts": ["Some of these results are doubtful; see the notes after them."], "reference": "Its energies count from another form of the surface, 0.02 eV below the prepared one in r²SCAN+rVV10, unlike the binding's. A barrier from the bound molecule, and the rates, take each state from its own form of the surface, and the plain difference of the two states' energies is 0.02 eV smaller.", "values": [{"quantity": "barrier, from the bound molecule to the highest saddle", "eV": {"r²SCAN+rVV10": 2.0, "HSE06-D3(BJ)": 2.08, "optB88-vdW": 1.91, "rev-vdW-DF2": 1.87, "ωB97M-V": 2.19}, "agreement": "The slab's 5 methods with dispersion span 0.32 eV, or 16% of r²SCAN+rVV10's value."}, {"quantity": "energy of the highest saddle, from the reactants apart", "eV": {"r²SCAN+rVV10": 1.26, "HSE06-D3(BJ)": 1.26, "optB88-vdW": 1.02, "rev-vdW-DF2": 1.18, "ωB97M-V": 1.37}, "agreement": "The slab's 5 methods with dispersion agree on the sign, and span 0.35 eV, or 28% of r²SCAN+rVV10's value."}, {"quantity": "reaction energy with all the products on the surface, from the reactants apart", "eV": {"r²SCAN+rVV10": -1.77, "HSE06-D3(BJ)": -1.89, "optB88-vdW": -1.8, "rev-vdW-DF2": -1.69, "ωB97M-V": -1.69}, "agreement": "The slab's 5 methods with dispersion agree on the sign, and span 0.20 eV, or 11% of r²SCAN+rVV10's value."}], "notes": ["Where two minima follow each other on the path, the saddle between them wasn't located. They can differ in conformation or in bonding."], "states": [{"state": "the saddle", "is": "a saddle", "energy_eV": 1.26, "lengths_Å": {"C109–Si69": 2.31, "C108–N72": 2.09, "Si69–N72": 1.81}, "angles_deg": {"N72–Si69–C109": 77, "Si69–N72–C108": 86}, "imaginary_wavenumber_per_cm": 322, "bonded_neighbours_Å": {"Si69": "N70 1.78, N57 1.81, N72 1.81, N50 1.82, C109 2.31, Si59 2.50", "N72": "H90 1.02, Si59 1.76, Si69 1.81", "C108": "C109 1.26, C107 1.46", "C109": "C108 1.26, C110 1.49, Si69 2.31"}, "bader_charges_e": {"Si69": 3.12, "N72": -1.83, "C108": -0.4, "C109": -0.04, "sum over the atoms from the gas": -0.13}, "gap_eV": {"r²SCAN+rVV10": 3.09, "HSE06-D3(BJ)": 3.87}, "dipole_e_Å": 0.75}, {"state": "the settled product", "bonded_neighbours_Å": {"Si69": "N50 1.74, N70 1.76, N57 1.79, C109 1.85", "N72": "H90 1.01, C108 1.38, Si59 1.74", "C108": "C109 1.35, C107 1.50, N72 1.38", "C109": "C108 1.35, C110 1.52, Si69 1.85"}, "bader_charges_e": {"Si69": 3.12, "N72": -1.61, "C108": 0.4, "C109": -0.79}, "gap_eV": {"r²SCAN+rVV10": 3.56, "HSE06-D3(BJ)": 4.05}, "dipole_e_Å": 0.34}], "notes_on_the_results": {"doubts": ["As the surface before the step was relaxed, Si69–N72 formed, so it may differ from its description."]}}], "rates": {"about": "Rates are by transition-state theory, from each named method's energies on r²SCAN+rVV10's structures, with a value for each temperature. The spread is the range of the methods' logarithms. rev-vdW-DF2 and optB88-vdW are close kin, so their agreement shows little. Gases are ideal, with their translation, rigid rotation, symmetry number and spin. Calculated vibrations are r²SCAN+rVV10's harmonic ones, of the whole molecule and of the surface's light atoms that it engages. A small imaginary one counts as real, and any under 50 cm⁻¹ is raised to that. Estimated vibrations come from a rule of ours, which turns a gas's rigid motions into soft vibrations and is fitted to calculated ones, so their prefactors are only typical ones. On 919 calculated states, most of them outside that fit, it misses the free energy's thermal part by 12% on average (about 13-fold in a rate at 280 °C), and by far more with bulky ligands, so it's shifted to match a like calculated state where there is one. Every site is taken to cover 0.2 nm², to match the calculated one, to ignore its neighbours and to trap each molecule that strikes it while it's empty. Desorption follows from that by detailed balance. “At once” marks a constant over kT/h, about 10¹³ s⁻¹, where this theory fails and no spread is given. A reaction's rate is how fast an unreacted site is converted for good, if that were its only reaction. A product can fall back until its by-product leaves, or until a further step uses it up, which is assumed to take a second. Only the time that a site spends unreacted is counted, so a rate can exceed that step's. The rate includes the wait for a molecule, so it can't exceed the collisions, and methods that all reach that limit may still differ on the barrier. Tunnelling, other conformers and a weakly bound molecule's free gliding are left out, so the spread isn't the whole error. These are single steps on an ideal face, and not rates of growth.", "celsius": [150, 250, 350, 450], "gas_pressure_Pa": 10, "log10_collisions_with_a_site_per_second": [4.5, 4.4, 4.4, 4.3], "the_whole_molecule": {"vibrations": "calculated", "entropy_of_adsorption_J_per_mol_K_at_250_C_and_1_bar": -167, "desorption": {"log10_prefactor_per_second_at_250_C": 16.9, "arrhenius_activation_energy_eV_at_250_C": {"r²SCAN+rVV10": 0.64, "rev-vdW-DF2": 0.59, "optB88-vdW": 0.79, "HSE06-D3(BJ)": 0.72, "ωB97M-V": 0.71}, "log10_rate_constant_per_second": {"r²SCAN+rVV10": [9.3, 10.7, 11.7, 12.4], "rev-vdW-DF2": [9.9, 11.2, 12.1, 12.8], "optB88-vdW": [7.5, 9.3, 10.5, 11.4], "HSE06-D3(BJ)": [8.3, 9.9, 11.0, 11.8], "ωB97M-V": [8.4, 10.0, 11.1, 11.9], "spread": [2.4, 1.9, 1.6, 1.4]}}, "log10_share_of_sites_taken_if_it_did_not_react": {"r²SCAN+rVV10": [-4.8, -6.3, -7.3, -8.1], "rev-vdW-DF2": [-5.4, -6.8, -7.8, -8.4], "optB88-vdW": [-3.1, -4.9, -6.2, -7.0], "HSE06-D3(BJ)": [-3.8, -5.5, -6.7, -7.5], "ωB97M-V": [-3.9, -5.6, -6.8, -7.5], "spread": [2.3, 1.9, 1.6, 1.4]}}, "reactions": [{"equation": "N–H* + hexyne → N–(hexyne·H)*", "vibrations": "calculated", "over_its_transition_state_from_the_bound_molecule": {"log10_prefactor_per_second_at_250_C": 11.1, "arrhenius_activation_energy_eV_at_250_C": {"r²SCAN+rVV10": 1.87, "rev-vdW-DF2": 1.77, "optB88-vdW": 1.86, "HSE06-D3(BJ)": 1.96, "ωB97M-V": 2.13}, "log10_rate_constant_per_second": {"r²SCAN+rVV10": [-11.2, -6.9, -4.0, -1.9], "rev-vdW-DF2": [-10.0, -6.0, -3.2, -1.2], "optB88-vdW": [-11.0, -6.8, -3.9, -1.9], "HSE06-D3(BJ)": [-12.2, -7.8, -4.7, -2.5], "ωB97M-V": [-14.3, -9.5, -6.2, -3.8], "spread": [4.3, 3.5, 3.0, 2.6]}}, "log10_reverse_rate_constant_per_second": {"r²SCAN+rVV10": [-20.9, -14.4, -10.0, -6.8], "rev-vdW-DF2": [-19.6, -13.4, -9.1, -6.1], "optB88-vdW": [-19.3, -13.1, -8.9, -5.9], "HSE06-D3(BJ)": [-22.2, -15.5, -10.9, -7.6], "ωB97M-V": [-22.4, -15.6, -11.0, -7.7], "spread": [3.1, 2.5, 2.1, 1.8]}, "log10_chance_that_a_colliding_molecule_reacts_before_it_leaves": {"r²SCAN+rVV10": [-20.4, -17.7, -15.7, -14.3], "rev-vdW-DF2": [-19.9, -17.2, -15.3, -14.0], "optB88-vdW": [-18.5, -16.1, -14.5, -13.2], "HSE06-D3(BJ)": [-20.5, -17.7, -15.8, -14.4], "ωB97M-V": [-22.7, -19.5, -17.3, -15.7], "spread": [4.2, 3.4, 2.8, 2.5]}, "log10_rate_per_site_per_second_if_it_were_the_only_reaction": {"r²SCAN+rVV10": [-16.0, -13.3, -11.4, -10.0], "rev-vdW-DF2": [-15.4, -12.8, -11.0, -9.7], "optB88-vdW": [-14.1, -11.7, -10.1, -8.9], "HSE06-D3(BJ)": [-16.0, -13.3, -11.4, -10.0], "ωB97M-V": [-18.3, -15.1, -12.9, -11.3], "spread": [4.2, 3.4, 2.8, 2.4]}}, {"equation": "hexyne → C₆H₁₀*, with new covalent bonds", "vibrations": "calculated and estimated", "over_its_transition_state_from_the_bound_molecule": {"log10_prefactor_per_second_at_250_C": 11.5, "log10_rate_constant_per_second": {"r²SCAN+rVV10": [-12.1, -7.6, -4.5, -2.3], "rev-vdW-DF2": [-10.6, -6.3, -3.5, -1.4], "optB88-vdW": [-11.1, -6.7, -3.8, -1.7], "HSE06-D3(BJ)": [-13.1, -8.4, -5.2, -2.9], "ωB97M-V": [-14.3, -9.4, -6.0, -3.6], "spread": [3.7, 3.1, 2.5, 2.2]}}, "log10_rate_per_site_per_second_if_it_were_the_only_reaction": {"r²SCAN+rVV10": [-16.9, -13.9, -11.9, -10.4], "rev-vdW-DF2": [-16.0, -13.2, -11.2, -9.8], "optB88-vdW": [-14.1, -11.7, -10.0, -8.7], "HSE06-D3(BJ)": [-16.9, -13.9, -11.9, -10.4], "ωB97M-V": [-18.3, -15.0, -12.8, -11.2], "spread": [4.2, 3.3, 2.8, 2.5]}}]}, "run_times": ["placing of the adsorbate's starts, by geometry alone: 4 s on 4 vCPUs (AMD EPYC).", "relaxations with a learned potential, and not DFT, 2 runs (121 atoms): 2 to 52 s each on one shared H100.", "anneals by molecular dynamics, and relaxations with a learned potential, and not DFT, 3 runs (121 atoms): 41 to 72 s each on one shared H100.", "search for poses with the learned potential PET-MAD-S 1.6.0 and D3 (121 atoms): 1,282 s on 16 vCPUs (AMD EPYC).", "r²SCAN+rVV10 relaxation, with the learned potential PET-MAD choosing the steps, 14 runs (105 to 121 atoms): 31 to 112 s each on 16 vCPUs (AMD EPYC).", "r²SCAN+rVV10 single point, with a search for lower electronic states, 15 runs (105 to 121 atoms): 35 to 111 s each on 16 vCPUs (AMD EPYC, Intel Xeon).", "r²SCAN+rVV10 relaxation of a molecule in the DFT code, with the learned potential PET-MAD choosing the steps (16 atoms): 26 s on 8 vCPUs (AMD EPYC).", "r²SCAN+rVV10 single point of a molecule in the DFT code, with a search for lower electronic states (16 atoms): 24 s on 8 vCPUs (AMD EPYC).", "search for the step's paths with the learned potential PET-MAD and D3(BJ) (121 atoms): 4,582 s on 16 vCPUs (Intel Xeon).", "first guesses at the step's saddles with the learned potential PET-MAD and D3(BJ) (121 atoms): 493 s on 16 vCPUs (AMD EPYC).", "searches for saddles and their ends with a learned potential, and not DFT, 3 runs (121 atoms): 38 to 252 s each on one shared H100.", "turning groups about their bonds, with no energies: 2 s on 4 vCPUs (Intel Xeon).", "checks of the proposed structures with the learned potential PET-MAD and D3(BJ) (121 atoms): 627 s on 8 vCPUs (AMD EPYC).", "r²SCAN+rVV10 search for saddles and their ends in the DFT code, with the learned potential PET-MAD choosing the steps, 2 runs (121 atoms): 792 to 991 s each on 16 vCPUs (AMD EPYC).", "rev-vdW-DF2 single point of a molecule in the DFT code, with a search for lower electronic states (16 atoms): 23 s on 8 vCPUs (AMD EPYC).", "optB88-vdW single point of a molecule in the DFT code, with a search for lower electronic states (16 atoms): 21 s on 8 vCPUs (AMD EPYC).", "HSE06-D3(BJ) single point of a molecule in the DFT code, with a search for lower electronic states (16 atoms): 32 s on 8 vCPUs (AMD EPYC).", "ωB97M-V single point of a molecule in the DFT code, with a search for lower electronic states (16 atoms): 101 s on 8 vCPUs (AMD EPYC).", "rev-vdW-DF2 single point, with a search for lower electronic states, 5 runs (105 to 121 atoms): 25 to 90 s each on 16 vCPUs (AMD EPYC, Intel Xeon).", "optB88-vdW single point, with a search for lower electronic states, 5 runs (105 to 121 atoms): 25 to 33 s each on 16 vCPUs (AMD EPYC).", "HSE06-D3(BJ) single point, with a search for lower electronic states, 4 runs (105 to 121 atoms): 12 to 24 s each on one H200.", "ωB97M-V single point, with a search for lower electronic states (105 atoms): 30 s on one H100.", "rev-vdW-DF2 single points on 3 structures in the DFT code, with a search for lower electronic states, 2 runs (121 atoms): 89 s each on 16 vCPUs (AMD EPYC).", "optB88-vdW single points on 3 structures in the DFT code, with a search for lower electronic states, 2 runs (121 atoms): 90 to 94 s each on 16 vCPUs (AMD EPYC).", "HSE06-D3(BJ) single points on 3 structures in the DFT code, with a search for lower electronic states, 2 runs (121 atoms): 46 to 48 s each on one H200.", "ωB97M-V single points on 3 structures in the DFT code, with a search for lower electronic states, 2 runs (121 atoms): 68 to 102 s each on one H200.", "ωB97M-V single point, with a search for lower electronic states, 3 runs (105 to 121 atoms): 22 to 36 s each on one H200.", "r²SCAN+rVV10 force constants by finite differences in the DFT code, 13 runs (105 to 121 atoms): 111 to 788 s each on 16 vCPUs (AMD EPYC, Intel Xeon).", "r²SCAN+rVV10 force constants by finite differences in the DFT code (16 atoms): 395 s on 8 vCPUs (AMD EPYC).", "HSE06-D3(BJ) single point, with a search for lower electronic states (121 atoms): 214 s on 16 vCPUs (AMD EPYC).", "ωB97M-V single point, with a search for lower electronic states (121 atoms): 328 s on 16 vCPUs (AMD EPYC)."]}